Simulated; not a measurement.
{"formula": "Na4Ga3Si3O12Cl", "space_group": "P-43n", "property": "band gap under pressure", "method": {"name": "r²SCAN, from cells of slightly less and more volume with the shape and atoms relaxed, at 0 K", "program": "dft", "known_error": "In our tests of r²SCAN on nine mostly stiff crystals without moments, the gap's dE/d ln V was on average 1.0 eV from the measured one and its dE/dP 7 meV per GPa, though a soft crystal's error per GPa can be many times that."}, "notes": ["The remaining notes are on the crystal's structure and ground state.", "The gap in r²SCAN is typically 20 to 30% too narrow, by our tests."], "structure": {"cell": {"a": 8.942}, "sites": [["Na", "8e", 0.1731, 0.1731, 0.1731], ["Ga", "6c", 0.25, 0.5, 0], ["Si", "6d", 0.25, 0, 0.5], ["O", "24i", 0.0738, 0.3663, 0.6507], ["Cl", "2a", 0, 0, 0]], "relaxed_in": "r²SCAN", "starting_structure": "a calculated one from the Materials Project"}, "values": {"gap_slope_with_pressure_meV_per_GPa": 47.9, "gap_slope_with_log_volume_eV": -2.88, "least_direct_gap_slope_with_log_volume_eV": -2.88, "hydrostatic_bulk_modulus_GPa": 60.2}, "ground_state": {"method": "r²SCAN", "program": "dft", "energy_above_hull_meV_per_atom": 0, "band_gap_eV": 4.87, "magnetic_order": "none"}, "notes_on_the_results": {"notes": ["With 2% less and more volume (steps of 0.02 in ln V), and the shape and atoms relaxed, the pressure changes by +1.26 and −1.15 GPa, which is a bulk modulus of 60.2 GPa.", "The r²SCAN gap changes by +58 meV when squeezed and by −58 meV when stretched, so dE/d ln V is −2.88 eV and dE/dP is 47.9 meV per GPa.", "The gap stays direct, so the least direct gap has nearly the same slope."]}, "run_times": {"this_property": ["r²SCAN relaxation in a fixed cell, 3 runs (46 atoms, 54 k-points): from 24 s (2 steps) to 50 s (5 steps) on 16 vCPUs (AMD EPYC), summing to 1.9 min.", "r²SCAN single point with band energies, 3 runs (46 atoms, 3×3×3 k-mesh, bands at 6 k-points): 12 to 15 s each on 16 vCPUs (AMD EPYC), summing to 41 s.", "Together these used 41 vCPU-minutes."]}}